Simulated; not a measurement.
{"step": "Ni(CH2CHCH2)2* → Ni(CH2CHCH2)* + CH2CHCH2*", "covered_by": "CH2CHCH2*, 6 in the cell, or 5.2 a nm²", "face": "NiSi₂(111)", "about": "Part of a network of reactions for the thermal atomic layer deposition of NiSi2 on itself. The slab was cut from the crystal at rev-vdW-DF2's lattice (a = 5.437 Å), and is 10.9 Å thick, with its lowest 50% of atoms held and Si outermost. In rev-vdW-DF2 it had the lowest surface energy of 18 endings of 9 low-index faces that aren't polar, each in its smallest cell, at chemical potentials midway between those of the film's equilibria with its two neighbouring solids. In rev-vdW-DF2's tests of this slab with Cl, CO and an adatom, a finer k-mesh than the energies' moved an energy of adsorption by up to 0.02 eV (2.5%), a wider cell (where the site was the same) by 0.009 eV (1.1%), and more held layers by 0.01 eV (1.2%), where the percentages are of those energies' mean size.", "method": "Plane-wave PAW DFT in our DFT code. rev-vdW-DF2 made the structures and vibrations, from starts that learned potentials proposed, and r²SCAN+rVV10, optB88-vdW and RPBE are single points on those structures. optB88-vdW is close kin to rev-vdW-DF2, so their agreement shows little. RPBE has no dispersion, so it binds large fragments too weakly, to the slab and to each other. A star marks what is adsorbed. Energies are electronic, with no zero-point energy unless they say so. PET-MAD ran with D3 dispersion. The slab is Ni36Si72, with its lowest 54 atoms held, in a cell of 1.15 nm² by 30 Å, with a dipole correction. Its k-mesh is 2×2 shifted for structures and 3×3 shifted for energies, which are extrapolated from a Gaussian smearing of 0.2 eV. Each energy had a search for lower electronic states. rev-vdW-DF2's also tested for a magnet, and the other methods have spin only where it found one. In a bond or a structure the slab's atoms are marked (s) and the layer's (l), and z is from the slab's highest atom under the layer alone. Atoms count as bonded within 1.22 times the sum of their covalent radii plus 0.1 Å, and hollows of different stacking aren't told apart. Wavenumbers are with the slab held still, so by the reduced mass the stretch of a bond to one of its atoms is too low, by up to about half where that atom is much the lighter. The layer is held still too, so the stretch of a heavy atom's bond to one of its light atoms can be several times too low. The layer's copies are spectators, and whatever the equation names is added to them. Every structure has that same count, which stay whole on the slab but are arranged anew, and its energy is taken against the layer alone, as its own search arranged it, which needn't be the lowest way. What is added can squeeze the spectators into the rest of a small cell, which can cost more than on a wide face at this coverage. Only a metal atom that is added, bare or in a complex, may bond to spectators, and not if one of its ligands is their like. Any other bond to one counts as another species, and so as another step. Whether such a layer would form, or last at a process's temperature, isn't tested here. Each reactant and product is at its lowest found, in a cell of its own with the whole layer. But Ni(CH2CHCH2)2* was sought by landing the free molecule, so a lower form may lie behind a barrier. A path may pass through such a form, and the values still count from the given one.", "the_layer_alone_in_rev-vdW-DF2": {"copies_by_their_bonds": {"C to 1 Si": 4, "C to 1 Si (×3)": 2}, "it_rebuilds_the_face": "It moves atoms of the slab by up to about 0.9 Å."}, "search": "The learned potential PET-MAD began 32 scans, tried tops in 64 further arrangements of the spectators, and refined the lowest. DFT tried 2 of its lowest paths, and a lower one may exist. Moves between sites, of the spectators too, are taken to be faster than the step.", "known_errors": ["Against 15 barriers of small molecules on Ru, Rh, Ir and NiAl, derived from measurements (three are those of functionals that match molecular beams, one of them RPBE), the mean absolute error was 0.41 eV (46% of the mean size) in rev-vdW-DF2, 0.50 (55%) in r²SCAN+rVV10, 0.35 (39%) in optB88-vdW and 0.16 (18%) in RPBE. On average rev-vdW-DF2 put the 7 from the gas 0.56 eV (77%) too low, the 5 splittings on the surface 0.29 eV (31%) too low and the 3 recombinations 0.28 eV (22%) too high. In rev-vdW-DF2, 29 differences between them of over 0.2 eV (0.87 on average) were 58% off, and 86% had the right sign. So rev-vdW-DF2 missed our pass mark (0.2 eV and 25%, with differences under 50% off and 85% right in sign). RPBE met it. Trends between faces are barely tested. No measured case had a halogen, a precursor or a large ligand, or was on Mo or a silicide.", "In all 26 whole reactions that were checked against tabulated enthalpies (of metal halides, carbonyls and RuO₄), all four methods put the way from the gaseous precursor to the film too far uphill, by a mean 1.6 to 1.9 eV a molecule (47% to 57% of the mean size). Their spread doesn't show this error, and how it's shared among the steps is unknown.", "That check is of clean faces. Among spectators only two values were checked, water's binding among O on Ru and CO's barrier to burning among O on Rh (with 0.44 of a layer, against the measured 0.5), and the mean absolute error was 0.18 eV (20% of the mean size) in rev-vdW-DF2, 0.33 (37%) in r²SCAN+rVV10, 0.18 (21%) in optB88-vdW and 0.27 (30%) in RPBE. These are too few for a pass.", "A lower arrangement may exist. A fragment that is no step's reactant has seldom had such a start.", "Of 161 random states and tops on covered faces, a search twice as long from another seed found one lower by over 0.1 eV for 29 (18%), by 1.12 eV at most, and only a higher one for 25. It found one for 1 of the 2 that had none.", "In 14 random cases with no spin in the narrower cells, VASP's r²SCAN+rVV10 gave the saddles' heights over their two ends within 0.008 eV of this program's on average (1.0% of their mean size), and 0.04 eV at worst."], "outcome": "The top is a saddle that was converged on DFT's forces, with a negative curvature along its mode. DFT relaxations from its two sides gave the structures before and after it. Those could stop at 0.05 eV/Å, so either may be a shelf and no true minimum.", "top_above_the_reactants_eV": {"covered": {"rev-vdW-DF2": 0.78, "r²SCAN+rVV10": 0.61, "optB88-vdW": 0.73, "RPBE": 1.95, "range": "1.34 eV, 132% of their mean size (0.17 eV without RPBE)"}, "clean": {"rev-vdW-DF2": 0.17, "r²SCAN+rVV10": 0.15, "optB88-vdW": 0.15, "RPBE": 0.08}}, "top_above_the_free_molecule_eV": {"covered": {"rev-vdW-DF2": 0.19, "r²SCAN+rVV10": -0.02, "optB88-vdW": -0.08, "RPBE": 2.26, "range": "2.34 eV, 367% of their mean size (0.27 eV without RPBE)", "signs": "differ"}, "clean": {"rev-vdW-DF2": -2.73, "r²SCAN+rVV10": -3.03, "optB88-vdW": -2.83, "RPBE": -1.44}}, "rise_of_the_top_from_the_clean_face_eV": {"rev-vdW-DF2": 2.92, "r²SCAN+rVV10": 3.01, "optB88-vdW": 2.76, "RPBE": 3.7, "range": "0.94 eV, 30% of their mean size (0.25 eV without RPBE)", "signs": "agree"}, "rates": {"about": "By transition-state theory, at kT/h over the highest in free energy of the top and the two sides, with no tunnelling, diffusion or count of equivalent paths. Where two fragments meet, a constant is per site, and is to be multiplied by both coverages. The adsorbate's atoms vibrate harmonically on a rigid slab, with imaginary modes and those under 50 cm⁻¹ raised to that, which understates the entropy of what is loosely bound. They leave out the layer's own vibrations and the entropy of its arrangements. The products apart have no energy here, so no rise to them is counted.", "°C": [200, 300, 400], "forward": {"rev-vdW-DF2_zero_point_change_to_the_top_eV": 0.05, "rev-vdW-DF2_prefactor_over_the_top_at_300_°C_per_s": "1.6e+10", "log10_rate_constant_per_s": {"rev-vdW-DF2": [1.4, 2.9, 4.0], "r²SCAN+rVV10": [3.2, 4.4, 5.2], "optB88-vdW": [2.0, 3.4, 4.4], "RPBE": [-11.0, -7.3, -4.8], "range": [14.2, 11.7, 10.0], "range_without_RPBE": [1.8, 1.5, 1.2]}}, "from_the_gas": {"about": "Of an ideal gas that is trapped at every collision, and then either leaves or takes this step, on 15 sites a nm². It assumes a free way to where the path begins, which may be a ready hole in the layer, so the real chance may be orders of magnitude lower.", "collisions_per_site_and_s_at_10_Pa": [6800.0, 6200.0, 5700.0], "log10_chance_per_collision_if_the_way_in_is_free": {"rev-vdW-DF2": [-9.4, -8.8, -8.3], "r²SCAN+rVV10": [-7.1, -6.9, -6.8], "optB88-vdW": [-6.5, -6.4, -6.3], "RPBE": [-31.4, -27.0, -23.8], "range": [24.9, 20.6, 17.5], "range_without_RPBE": [2.9, 2.4, 2.0]}}}, "in_rev-vdW-DF2": {"apart": {"Ni(CH2CHCH2)2*": "it lies clear of the slab"}, "along_the_path": {"before": {"eV_against_the_top_on_the_structures_mesh": -0.49, "parting_Ni1–C13_Å": 2.13, "bonded": "Ni to 1 Ni and 1 Si; C to 1 Si (×2)"}, "top": {"eV_against_the_top_on_the_structures_mesh": 0.0, "parting_Ni1–C13_Å": 3.05, "bonded": "Ni to 1 Ni and 2 Si; C to 1 Si (×2)"}, "after": {"eV_against_the_top_on_the_structures_mesh": -0.03, "parting_Ni1–C13_Å": 3.3, "bonded": "Ni to 1 Ni and 2 Si; C to 1 Si (×2)"}}, "at_the_top": {"bonds_to_the_slab_Å": {"Ni1–Si(s)": [2.26, 2.54], "Ni1–Ni(s)": [2.5], "C7–Si(s)": [1.93], "C10–Si(s)": [1.93]}, "own_bonds_Å": {"Ni1–C2": 2.03, "Ni1–C5": 2.08, "C2–C5": 1.39, "C5–C7": 1.48, "C10–C13": 1.49, "C13–C15": 1.34}, "bader_charge_e": -1.2, "bader_charges_e": {"Ni1": 0.1, "C2": -0.15, "C5": -0.09, "C7": -0.6, "C10": -0.62, "C13": -0.03, "C15": -0.05}, "work_function_eV": {"the_layer_alone": 3.99, "with_it": 3.95}, "wavenumbers_cm-1": "46i 93 114 146 169 179 194 211 233 255 261 326 350 379 386 529 558 632 681 704 709 850 885 908 924 942 980 1001 1043 1081 1093 1169 1181 1240 1277 1365 1377 1400 1407 1491 1618 2950 2990 3008 3040 3042 3052 3058 3075 3132 3148", "to_the_nearest_spectators_Å": ["H9–H(l) 1.90", "H9–H(l) 1.93", "H6–H(l) 1.93"], "structure_Å": "Ni1 0.00 0.00 0.97; C2 -0.55 -0.85 2.73; H3 -0.26 -0.18 3.53; H4 -0.13 -1.86 2.77; C5 -1.71 -0.57 2.00; H6 -2.21 0.37 2.23; C7 -2.51 -1.55 1.23; H8 -2.11 -2.57 1.32; H9 -3.55 -1.58 1.60; C10 3.22 1.95 1.36; H11 2.74 2.81 1.83; H12 4.31 2.06 1.51; C13 2.79 0.68 2.00; H14 3.06 -0.24 1.48; C15 2.21 0.59 3.21; H16 1.96 1.47 3.80; H17 2.01 -0.38 3.66; Ni(s) -0.75 -0.05 -1.41; Si(s) 1.18 -1.16 -0.56; Si(s) -0.63 2.05 -0.39; Si(s) -2.65 -1.21 -0.66; Si(s) 3.08 2.09 -0.56; H(l) -4.81 -0.47 2.49; H(l) -4.04 -3.17 2.58; H(l) -3.77 1.06 1.32"}}, "notes": ["Ni(CH2CHCH2)2* is bound differently on the clean face (Ni to 1 Ni and 2 Si; C to 1 Si (×2)), so the two faces' values are of unlike states.", "In RPBE the reactant lies above the free molecule at this structure, so barriers and rates from that state mean little there."], "doubts": ["The barrier to getting through the layer from the gas has no estimate here, and may be what limits this step.", "Some of these results are doubtful; see the notes after them."], "notes_on_the_results": {"doubts": ["Ni(CH2CHCH2)2*, with the layer, moves an atom of the slab by about 0.92 Å, so it doesn't simply lie on the face as that was cut.", "On PET-MAD 12 of 112 starts of Ni(CH2CHCH2)2* broke up, so it may split where it reaches the slab, as most of those starts put it in a ready hole in the layer. Its state is only the lowest that stayed whole."]}, "run_times": ["a search for a fragment's layers with the learned potential PET-MAD (196 atoms): 9,263 s on 16 vCPUs (AMD EPYC).", "anneals by molecular dynamics, and relaxations with a learned potential, and not DFT (156 atoms): 119 s on one shared H100.", "relaxations with a learned potential, and not DFT (156 atoms): 1 s on one shared H100.", "rev-vdW-DF2 relaxation of a slab in our DFT code, 5 runs (156 atoms): 159 to 388 s each on 16 vCPUs (AMD EPYC).", "rev-vdW-DF2 single point on a slab in our DFT code, with a search for lower electronic states, 3 runs (156 to 173 atoms): 41 to 621 s each on 16 vCPUs (AMD EPYC, Intel Xeon).", "a search for a fragment's poses with the learned potential PET-MAD (125 atoms): 778 s on 16 vCPUs (AMD EPYC).", "a search for a step's saddles with the learned potential PET-MAD, 2 runs (125 to 173 atoms): 1,961 to 3,688 s each on 16 vCPUs (AMD EPYC, Intel Xeon).", "a search for a fragment's poses among spectators with the learned potential PET-MAD (173 atoms): 8,618 s on 16 vCPUs (Intel Xeon).", "rev-vdW-DF2 search for a saddle and its ends in our DFT code, with the learned potential PET-MAD choosing the steps (173 atoms): 1,273 s on 16 vCPUs (AMD EPYC).", "r²SCAN+rVV10 single point on a slab in our DFT code, with a search for lower electronic states, 2 runs (156 to 173 atoms): 244 to 301 s each on 16 vCPUs (AMD EPYC).", "optB88-vdW single point on a slab in our DFT code, with a search for lower electronic states, 2 runs (156 to 173 atoms): 85 to 101 s each on 16 vCPUs (AMD EPYC).", "RPBE single point on a slab in our DFT code, with a search for lower electronic states, 2 runs (156 to 173 atoms): 98 to 155 s each on 16 vCPUs (AMD EPYC, Intel Xeon).", "rev-vdW-DF2 force constants of an adsorbate by finite differences in our DFT code, 3 runs (173 atoms): 955 to 1,483 s each on 16 vCPUs (AMD EPYC, Intel Xeon)."]}